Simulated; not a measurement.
{"formula": "ScIr2", "space_group": "Fd-3m", "property": "the formation energy and the cohesive energy", "method": {"name": "the RPA on formation and cohesion, starting from the crystal as relaxed in r²SCAN", "program": "VASP 6.6.1", "as_run": ["VASP calculated the energy by the RPA, with exact exchange, on r²SCAN's orbitals, for the structure that r²SCAN relaxed, and moved no atom."], "by_quantity": ["formation energy, cohesive energy: RPA"], "in_general": "Exact exchange plus correlation in the random-phase approximation (RPA), on r²SCAN's orbitals, for the relaxed crystal, its elements and most free atoms, without vibrations. It takes metals and magnets. In our tests it missed 41 measured formation enthalpies by 0.05 eV per atom on average, and r²SCAN by 0.07. Twelve light insulators' cohesive energies were 0.1 to 0.4 eV per atom below the measurements in Goldzak et al. (2022). VASP gives the exchange and correlation energies. In a second check, our DFT code repeats them for the crystal and most elements, but no free atom. Our own scripts combine and extrapolate runs with several cutoffs, k-meshes, boxes and frozen cores.", "caveats": ["The error is judged from the changes with the k-mesh and from tests against a second program. The cohesive energy's error also has an allowance for the free atoms, which is largest, and partly a guess, for an open d shell. Both errors leave out the RPA's own error.", "The RPA's orbitals, r²SCAN's and not PBEsol's, were chosen here partly because they matched measured energies and volumes slightly better, in tests that may have included this crystal."]}, "notes": ["VASP calculated the energy by the RPA, with exact exchange, on r²SCAN's orbitals, for the structure that r²SCAN relaxed, and moved no atom.", "The error is judged from the changes with the k-mesh and from tests against a second program. The cohesive energy's error also has an allowance for the free atoms, which is largest, and partly a guess, for an open d shell. Both errors leave out the RPA's own error. Between two forms of one formula the elements cancel, which usually leaves an error of 0.01 to 0.025 eV per atom. The calculations went as far as 64 k-points for ScIr₂, with reduced cutoffs on the finest mesh."], "values": {"formation_energy_by_the_RPA_in_eV_per_atom": -0.72, "cohesive_energy_by_the_RPA_in_eV_per_atom": 6.87}, "structure": {"origin_choice": 2, "cell": {"a": 7.359}, "sites": [["Sc", "8a", 0.125, 0.125, 0.125], ["Ir", "16d", 0.5, 0.5, 0.5]], "relaxed_in": "r²SCAN", "starting_structure": "a measured one from the Crystallography Open Database"}, "notes_on_the_results": {"notes": ["Formation energy by the RPA: −0.72 ± 0.04 eV per atom, from hcp Sc (space group P6_3/mmc) and fcc Ir (space group Fm-3m), whose energies were found beforehand. Solid Sc and Ir are as r²SCAN+rVV10 relaxed them.", "r²SCAN itself gives a formation energy of −0.811 eV per atom. From the RPA's forms of the elements, without the false moments that it gives metallic Sc, it would give about −0.82.", "Cohesive energy by the RPA: 6.87 ± 0.20 eV per atom, from free atoms, without zero-point motion. For comparison, it gives 3.9 ± 0.3 for hcp Sc and 7.2 ± 0.3 for fcc Ir, in eV per atom.", "r²SCAN itself gives a cohesive energy of 6.90 eV per atom. All of these leave out spin–orbit coupling, which lowers a free atom of Ir, whose shell is open. That alone would make a measured cohesive energy lower, by up to about 0.50 eV per atom."], "on_the_method": {"uncertainty_of_the_calculation": {"formation energy": "0.04 eV per atom", "cohesive energy": "0.2 eV per atom"}}}, "run_times": {"this_calculation": ["Choice of k-meshes: 2 s on 4 vCPUs (AMD EPYC).", "VASP, r²SCAN ground state (6 atoms, 12×12×12 k-mesh): 1.8 min on 16 vCPUs (AMD EPYC).", "VASP, RPA@r²SCAN total energy with its ground state (6 atoms, 3×3×3 k-mesh, 460 eV cutoff, all bands, 307 eV response cutoff): 36 min on 32 vCPUs (AMD EPYC).", "VASP, RPA@r²SCAN total energy at reduced cutoffs with its ground state, 2 runs (6 atoms, 380 eV cutoff, bands to 215 eV, 146 eV response cutoff): 6.0 min (3×3×3 k-mesh) and 9.2 min (32 k-points) on 16 vCPUs.", "VASP, RPA@r²SCAN total energy at reduced cutoffs with its ground state (6 atoms, 4×4×4 k-mesh, 380 eV cutoff, bands to 215 eV, 146 eV response cutoff): 13 min on 32 vCPUs (AMD EPYC).", "Together these used 31 vCPU-hours."]}}